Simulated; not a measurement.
{"formula": "MnIn2I8", "space_group": "C2/m", "property": "altermagnetism and spin splitting", "method": {"name": "r²SCAN+U+rVV10 (U = 1.7 eV on Mn)", "program": "dft", "known_error": "Its classing of a given order agreed with a second analysis for all 137 antiferromagnets in our tests, so it is as sure as the calculated order and structure."}, "notes": ["These values belong to the calculated collinear order, which may well not be the real one, and another order would have others.", "In the calculated order, spins are opposed in all of the Mn–Mn pairs at 7.03 Å and in none at 8.57 Å. The real crystal's pattern can be another.", "The values leave out spin–orbit coupling.", "The remaining notes are on the crystal's structure and ground state.", "In our tests on five chlorides and bromides, the gap in r²SCAN with a U was up to 1.5 eV too narrow.", "With spin–orbit coupling a gap in r²SCAN+U+rVV10 is usually too narrow, so it needn't be nearer the real one than the gap without.", "r²SCAN+U+rVV10 can choose the wrong magnetic order, or give one to a crystal that really has none."], "caution": "The crystal's structure or ground state is in some doubt; see the notes after the results.", "structure": {"cell": {"a": 14.959, "b": 8.572, "c": 7.031, "beta": 91.49}, "sites": [["Mn", "2a", 0, 0, 0], ["In", "4i", 0.1722, 0, 0.6041], ["I", "4i", 0.1747, 0, 0.2148], ["I", "4i", 0.3433, 0, 0.7289], ["I", "8j", 0.0744, 0.2414, 0.759]], "relaxed_in": "r²SCAN+U+rVV10 (U = 1.7 eV on Mn)", "starting_structure": "a calculated one from the Alexandria database"}, "values": {"is_altermagnet": false, "largest_spin_moment_within_a_sphere_μB": 4.63}, "ground_state": {"method": "r²SCAN+U+rVV10", "program": "dft", "energy_above_hull_meV_per_atom": 32, "magnetic_order": "antiferromagnetic", "kind_of_order_is_decided_in_this_method": false}, "notes_on_the_results": {"notes": ["It isn't an altermagnet, since a translation takes one spin's atoms to the other's, which makes the two spins' bands the same at every k-point. None of the orders that were searched is one.", "The remaining notes are on the crystal's structure and ground state.", "The crystal's relaxation moved far from the starting structure.", "Another structure of this formula, one from Alexandria in space group C2/c, lies 8 meV per atom below the crystal.", "The magnetic order is undecided, since the lowest states are too close to rank with confidence. The spins lie 7.0 Å or more apart and hardly couple, so they would be paramagnetic at all but the lowest temperatures.", "The ground state's band edges weren't searched for again with spin–orbit coupling, so its gap with that may be too wide."]}}